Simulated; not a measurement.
{"formula": "SrBiO2I", "space_group": "Cmcm", "property": "orbital make-up of the electronic states", "method": {"name": "r²SCAN, with Löwdin's projections of the states", "program": "our DFT code", "known_error": "In our tests on 61 crystals, our DFT code and VASP agreed within 0.05 eV on a centre and 1 point on a share nine times in ten, but another choice of orbitals often changes a share by 10 to 60% of itself, and typically moves a centre by 0.1 eV, or by 0.3 for an early metal's d and 0.7 for a metal's p."}, "notes": ["Our DFT code projects the states on free atoms' orbitals, made orthogonal by Löwdin's method, and our own script averages over energy, so counts and shares are approximate.", "A shell's centre is the mean energy of the middle 80% of its filled states, over all its element's atoms, and its marks are the means around their 10% and 90% points. Its count includes its share of the bonds, so a formally empty shell has one too.", "What a shell has below the lowest energy that is counted, as in the 2s bands of N, O and F, is left out, so its count can be short.", "Energies are from the valence-band top, and states are counted down to −12 eV, or −17 for Bi 6s. A shell may have gaps between its marks, so its centre is a mean and needn't be a level. Weight in a distant band can pull a mark far out, and the centre too.", "The shares of the highest filled and the lowest empty state are means over any states that are degenerate with them. Those within 0.3 eV can differ, since a flatter band nearby can outweigh that state.", "The rest of the states lies in shells that aren't named, such as most elements' outer s, or in no orbital, as between the atoms. Most metals' empty p shells aren't projected on, so their neighbours' counts and shares take in part of that weight.", "The empty d shell of Sr is projected on for the shares, and not for the counts.", "The d shell of Sr is wide enough to take in part of the neighbours' states, so its weight in the filled states can be too high.", "These states are calculated without spin–orbit coupling, which would split Bi 6p and I 5p.", "The remaining notes are on the crystal's structure and ground state.", "With spin–orbit coupling a gap in r²SCAN is usually too narrow, so it needn't be nearer the real one than the gap without."], "values": {"filled_shells": {"Bi 6s": {"electrons_per_atom": 1.7, "centre_eV": -8.19, "lower_mark_eV": -9.8, "upper_mark_eV": -1.0}, "Bi 6p": {"electrons_per_atom": 1.5, "centre_eV": -3.1, "lower_mark_eV": -4.4, "upper_mark_eV": -1.0}, "O 2p": {"electrons_per_atom": 5.1, "centre_eV": -2.03, "lower_mark_eV": -4.3, "upper_mark_eV": -0.8}, "I 5p": {"electrons_per_atom": 5.6, "centre_eV": -1.35, "lower_mark_eV": -2.7, "upper_mark_eV": -0.5}}, "shares_within_0.3_eV_of_the_valence_band_top_percent": {"O 2p": 49, "I 5p": 28, "Bi 6s": 12, "Bi 6p": 8, "Sr 4d": 1, "the rest": 2}, "shares_within_0.3_eV_of_the_conduction_band_bottom_percent": {"Bi 6p": 40, "Sr 4d": 16, "O 2p": 9, "Bi 6s": 4, "I 5p": 1, "the rest": 31}, "shares_of_the_highest_filled_state_percent": {"O 2p": 58, "I 5p": 16, "Bi 6s": 16, "Bi 6p": 7, "Sr 4d": 1, "the rest": 2}, "shares_of_the_lowest_empty_state_percent": {"Bi 6p": 41, "Sr 4d": 15, "O 2p": 7, "Bi 6s": 3, "the rest": 34}}, "structure": {"cell": {"a": 5.906, "b": 13.7, "c": 5.765}, "sites": [["Sr", "4c", 0, 0.093, 0.25], ["Bi", "4c", 0, 0.427, 0.25], ["O", "8e", 0.27, 0, 0], ["I", "4c", 0, 0.7558, 0.25]], "relaxed_in": "r²SCAN", "starting_structure": "a measured one from the Crystallography Open Database"}, "ground_state": {"method": "r²SCAN", "program": "our DFT code", "energy_above_hull_meV_per_atom": 0, "magnetic_order": "none"}, "notes_on_the_results": {"notes": ["The remaining notes are on the crystal's structure and ground state.", "Without spin–orbit coupling, a wide gap in r²SCAN of an oxide of Bi is typically within about 10% of the measured edge of absorption."]}, "run_times": {"this_property": ["Our DFT code, r²SCAN single point with density of states, 2 runs (10 atoms, 5×5×5 k-mesh, 10×10×10 k-mesh for the density of states): 20 to 22 s each on 16 vCPUs (AMD EPYC).", "Of these, the runs added for the analysis of the shells (methods run: r²SCAN) used 5.3 vCPU-minutes.", "Of these, the runs added for the analysis of the band edges (methods run: r²SCAN) used 5.9 vCPU-minutes.", "A calculation may also rest on runs that weren't added for it."]}}